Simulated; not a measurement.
{"formula": "RbMgF3", "space_group": "P6_3/mmc", "property": "point defect", "of": {"defect": "Ho on Mg's site", "site": ["Mg", "2a", 0, 0, 0]}, "method": {"name": "HSE06 supercell at one k-point, with the atoms held where r²SCAN left them after a search in PBEsol, and corrected for its size, with the 4f electrons of Ho held in the core, as many as Ho³⁺ has", "program": "VASP 6.6.1, with our DFT code for the band gap and the permittivities, and pydefect 0.10.1 for the correction", "known_error": "This sort of defect wasn't checked systematically, but donors' levels deeper than 0.1 eV were 0.3 eV from measured ones on average, and anion vacancies' 0.5 eV; any level at which the 4f shell of Ho gains or loses an electron is missing, and so is any charge that needs one."}, "notes": ["Charges from +1 to −1 were calculated, in a supercell of 90 atoms whose images lie 10.1 Å apart. There, at one mean-value k-point, away from Γ, VASP relaxed eleven defect structures with PBEsol, and then, with r²SCAN, the best at each charge that the defect held. A relaxation stops, often at its first step in the second functional, once it is predicted to gain under 4 meV more in the first or 8 meV in the second, and that gain is counted. One that runs out of steps may have up to 50 meV left. The size correction (after Kumagai and Oba) uses a static permittivity of 5.6 to 6.0 by axis. Of two sites it is on the one that is lowest at a charge of +1, by 0.20 eV in PBEsol. Its other charges were started only there, and on another site its levels may differ.", "The 4f electrons of Ho are held in the core, so any band edge, level or trapping that they would bring is left out.", "Only the nearest neighbours are listed, so longer bonds may be left out.", "The remaining notes are on the crystal's structure and ground state.", "The gap of a halide in r²SCAN is typically 25 to 35% too narrow, by our tests."], "caution": "Some of these results are doubtful; see the notes after them.", "structure": {"cell": {"a": 5.827, "c": 14.191}, "sites": [["Rb", "2b", 0, 0, 0.25], ["Rb", "4f", "1/3", "2/3", 0.0977], ["Mg", "2a", 0, 0, 0], ["Mg", "4f", "1/3", "2/3", 0.6528], ["F", "6h", 0.5202, 0.0404, 0.25], ["F", "12k", 0.1659, 0.3318, 0.5797]], "relaxed_in": "r²SCAN", "starting_structure": "a calculated one from the Materials Project"}, "values": {"host_band_gap_eV": 9.3, "stable_charges": [1, 0], "transition_levels": [{"charges": "+1/0", "above_valence_band_eV": 8.41, "below_conduction_band_eV": 0.89}]}, "ground_state": {"method": "r²SCAN", "program": "our DFT code", "energy_above_hull_meV_per_atom": 0, "magnetic_order": "none"}, "notes_on_the_results": {"notes": ["VASP then ran HSE06 on three of the defect's structures and on the perfect cell, with the atoms held. Those are the states that were stable in r²SCAN or might become so, and the hybrid hasn't tested any other charge. The valence-band top is the perfect cell's highest level, moved by r²SCAN's step from its k-point to the true top, and the gap of 9.3 eV is HSE06's by our DFT code.", "As the Fermi level rises through the gap, the defect's charge goes from +1 to 0. (+1/0) lies 8.41 eV above the valence-band top and 0.89 eV below the conduction-band bottom. No negative state was found to be stable in the gap (though the crossing (0/−1) lies only 0.47 eV inside the conduction band).", "Counting from the valence-band top, the study from r²SCAN's energies, in the same gap, has (+1/0) at 8.36 eV.", "At a charge of +1, it has 6 F at 2.14 Å, where Mg had 6 F at 2.02 Å. At a charge of 0, with one unpaired electron and 68% of the atoms' spin on one Ho, it has 6 F at 2.21 Å, where Mg had 6 F at 2.02 Å.", "HSE06 often makes so wide a gap too narrow, by a few tenths of an eV or, in the widest, by over 2 eV, so levels may lie further from one edge or both than is given, and one just inside the true gap may be missed.", "Another form of this crystal is 4 meV per atom lower, so this one may be unstable to a distortion that this supercell can't hold."]}, "run_times": {"this_property": ["Our DFT code, r²SCAN single point (30 atoms, 32 k-points): 17 s on 4 vCPUs (AMD EPYC).", "Our DFT code, HSE06 single point (30 atoms, 32 k-points): 97 s on 16 vCPUs (AMD EPYC).", "Our DFT code, r²SCAN single point with band energies (30 atoms, 50 k-points, bands at 4 k-points): 20 s on 4 vCPUs (AMD EPYC).", "Our DFT code, r²SCAN DFPT Γ-point phonons, permittivity and Born charges with their ground state (30 atoms, 32 k-points, further k-points of its own for the field's response): 47 s on 16 vCPUs (AMD EPYC).", "pydefect, finite-size charge corrections, 12 runs: 2 to 3 s each on 4 vCPUs, summing to 26 s.", "Its runs, timed or not, include those on the perfect crystal, and the semilocal search for the defect's structures."]}}